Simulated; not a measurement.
{"formula": "BaPtAuAl5", "space_group": "Imm2", "property": "plasma frequency and Fermi velocity", "method": {"name": "r²SCAN", "program": "The DFT code and BoltzTraP2 26.3.1", "known_error": "In our tests on 28 metals, its plasma frequencies missed the measured ones by 13% in the median and were mostly too high, most of all in the magnets Fe and FeSn, at 1.7 and 2.6 times the measured."}, "notes": ["BoltzTraP2 interpolated the bands from 244 irreducible k-points. The sums over the Fermi surface are at 300 K, without spin–orbit coupling. The plasma frequency is Drude's, unscreened. All electrons are taken to have one mean free path λ, which isn't calculated. Correlations that make electrons heavier are left out."], "values": {"plasma_frequency_eV": 4.89, "rms_fermi_velocity_1e5_m_per_s": 8.5, "resistivity_times_mean_free_path_1e-16_ohm_m2": 18.4, "lowest_plasma_frequency_eV": 4.33, "highest_plasma_frequency_eV": 5.55, "resistivity_times_mean_free_path_along_best_axis_1e-16_ohm_m2": 14.1, "resistivity_times_mean_free_path_along_worst_axis_1e-16_ohm_m2": 23.1}, "structure": {"cell": {"a": 4.229, "b": 7.369, "c": 10.335}, "sites": [["Ba", "2a", 0, 0, 0], ["Pt", "2b", 0, 0.5, 0.2303], ["Au", "2b", 0, 0.5, 0.7628], ["Al", "2b", 0, 0.5, 0], ["Al", "4d", 0, 0.1826, 0.6576], ["Al", "4d", 0, 0.1933, 0.3441]], "relaxed_in": "r²SCAN", "starting_structure": "a calculated one from the Open Quantum Materials Database"}, "ground_state": {"method": "r²SCAN", "program": "dft", "energy_above_hull_meV_per_atom": 0, "magnetic_order": "none"}, "notes_on_the_results": {"notes": ["The plasma frequency is 5.55 eV along a, 4.71 along c and 4.33 along b, with a root mean square of 4.89. On their own k-mesh, these sums have 0.26 states per eV and atom at the Fermi level.", "The resistivity times λ is 14.1 × 10⁻¹⁶ Ω m² along a, 20.5 along c and 23.1 along b, with a harmonic mean of 18.4."]}, "run_times": {"this_property": ["r²SCAN single point with band energies (8 atoms, 288 k-points, bands at 98 k-points): 20 s on 4 vCPUs (AMD EPYC).", "r²SCAN single point with band energies, 2 runs (8 atoms, 288 k-points): 15 s (bands at 244 k-points) and 19 s (bands at 320 k-points) on 16 vCPUs (AMD EPYC).", "BoltzTraP2, band interpolation and Boltzmann transport, 2 runs (8 atoms, 5 bands): 11 s (98 irreducible k-points) and 11 s (244 irreducible k-points) on 4 vCPUs (AMD EPYC).", "Together these used 12 vCPU-minutes."]}}